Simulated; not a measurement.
{"formula": "Y2Pd3", "space_group": "Cmce", "property": "relaxed structure and formation energy", "method": {"name": "r²SCAN", "program": "dft", "known_error": "On alloys and other crystals with few anions or none in our tests, it missed measured formation enthalpies by 0.05 eV per atom and volumes by 1.5% on average."}, "notes": ["The hull is built from a list of measured and predicted phases of these elements, in the same method. Most of those were relaxed by a learned potential and then loosely by DFT, which in a few left the potential's cell as it was.", "In our tests the cohesive energies of 22 transition metals missed by 0.4 eV per atom on average, and a compound carries its elements' errors in proportion.", "The states at the Fermi level are averaged over about 0.1 eV.", "A label such as Pd1 counts that element's sites, in the structure's order."], "structure": {"cell": {"a": 5.537, "b": 9.011, "c": 8.284}, "sites": [["Y", "8f", 0, 0.1583, 0.4033], ["Pd", "4a", 0, 0, 0], ["Pd", "8e", 0.25, 0.3946, 0.25]], "relaxed_in": "r²SCAN", "before_relaxation": {"source": "a guess, made by putting other elements into a structure that a learned potential had relaxed, and scaling its cell", "space_group": "Cmce", "cell": {"a": 5.412, "b": 9.753, "c": 7.898}, "sites": [["Y", "8f", 0, 0.1578, 0.4021], ["Pd", "4a", 0, 0, 0], ["Pd", "8e", 0.25, 0.4041, 0.25]]}}, "values": {"formation_energy_eV_per_atom": -0.822, "energy_above_hull_meV_per_atom": 110, "cohesive_energy_eV_per_atom": 4.93, "band_gap_eV": 0.0, "states_at_fermi_level_per_eV_per_atom": 0.49, "unenhanced_sommerfeld_coefficient_mJ_per_K2_per_mol_of_atoms": 1.16, "density_g_per_cm3": 7.99, "volume_Å3_per_atom": 20.67, "magnetic_order": "none", "dimensions_of_bonding": 3, "is_polar": false, "nearest_neighbours_Å": {"Pd–Pd": 2.67, "Y–Pd": 2.84}, "neighbours": {"Y": "10 Pd (9 at 2.84 to 3.22 and 1 at 3.63 Å) and 3 Y (1 at 3.27 and 2 at 3.60 Å)", "Pd1": "4 Pd at 2.67 Å and 8 Y (2 at 3.18, 4 at 3.22 and 2 at 3.63 Å) [distorted icosahedron]", "Pd2": "4 Pd (2 at 2.67 and 2 at 2.77 Å) and 6 Y (2 at 2.84, 2 at 3.03 and 2 at 3.22 Å)"}, "lowest_mixture_of_other_formulas": [{"formula": "Y3Pd5", "space_group": "Cmcm", "share_of_atoms": 0.533, "formation_energy_eV_per_atom": -0.93, "structure_is_from": "Alexandria"}, {"formula": "Y3Pd4", "space_group": "R-3", "share_of_atoms": 0.467, "formation_energy_eV_per_atom": -0.933, "structure_is_from": "the Materials Project"}], "energy_above_that_mixture_meV_per_atom": 110}, "notes_on_the_results": {"notes": ["DFT reaches this structure both by itself and after a learned potential has taken the relaxation's first steps. No distortion of lower symmetry was looked for, except any that an order of spins or orbitals brings, so the crystal may be unstable against one.", "The formation energy is relative to hcp Y (ferromagnetic in r²SCAN, unlike the real metal; the moments lower it by about 40 meV per atom) and fcc Pd (ferromagnetic in r²SCAN, unlike the real metal; the moments lower it by about 10 meV per atom).", "Another structure of this formula, one from Alexandria in space group Immm, lies 60 meV per atom below the crystal. That structure has a formation energy of −0.882 eV per atom and 20.6 Å³ per atom, and is listed with 5 atoms in its primitive cell. On its own mesh of k-points, that structure's gap is zero in r²SCAN.", "No lower state came from starting with parallel or opposed spins."]}, "run_times": {"relaxation_and_ground_state": ["The learned potential PET-MAD, first guess at the structure, which DFT may not use (10 atoms): 15 s on 4 vCPUs (AMD EPYC).", "r²SCAN single point, 9 runs (10 atoms): from 11 s (180 k-points, light settings) to 71 s (180 k-points, spin-polarised, light settings) on 4 vCPUs (AMD EPYC), summing to 5.6 min.", "r²SCAN single point, 3 runs (spin-polarised, light settings): from 15 s (10 atoms, 180 k-points) to 21 s (20 atoms, 90 k-points) on 16 vCPUs (AMD EPYC), summing to 57 s.", "r²SCAN relaxation (10 atoms, 180 k-points, 8 steps): 31 s on 16 vCPUs (AMD EPYC).", "r²SCAN relaxation, 2 runs (10 atoms): 16 s (96 k-points, 2 steps) and 55 s (90 k-points, 6 steps) on 4 vCPUs (AMD EPYC).", "r²SCAN single point with band energies (10 atoms, 240 k-points, bands at 193 k-points): 9 s on 16 vCPUs (AMD EPYC).", "Together these used 54 vCPU-minutes."]}}